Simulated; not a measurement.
{"property": "migration barrier of a dopant or an impurity", "host": "SiO2", "host_structure": "α-quartz", "guest": "Sn", "defect": "interstitial Sn", "charge": 2, "unpaired_electrons": 0, "choice_of_charge": "A rough first look in r²SCAN tried the charges +4, +2 and 0. This one was taken as the lowest of those over part of the gap. It needn't be the stable one at a given Fermi level.", "definition": "The highest point of the lowest path that was found on which the guest can travel without end in at least one direction, counted from the defect's lowest form (a form is a relaxed local minimum), at a fixed charge and spin. As for diffusion in equilibrium, the path needn't pass through that form, though a guest that starts there has to get out of it first. The guest may take a host atom's site while that atom stays beside it (within 3.3 Å for the lowest form, unless the path has a lower one, and about 4.7 Å on the way, or 0.3 Å more in the larger cell). It leaves out the energy to form the defect, and any trapping at others.", "method": "Plane-wave PAW DFT in our DFT code, on the host's r²SCAN lattice, with the supercell fixed and all atoms free. Forms were relaxed from many starts and joined by climbing-image elastic bands, in r²SCAN at 420 eV, in 72 sites with one mean-value k-point. The search then went on from its low forms and hops in 243 sites with the Γ point. In all it took 107 relaxations and 68 bands in r²SCAN. r²SCAN's barrier is from single points on the deciding structures, at 520 eV with one mean-value k-point. HSE06's adds to each of those the change from r²SCAN to HSE06 in the 72-site cell, where both relaxed the forms and the bands. HSE06 had no search of its own. The barrier has no spin polarisation. Single points at 420 eV, with the searches' k-points, then tested the lowest form and the highest saddle against r²SCAN's triplet and, if that lay under 2.5 eV above, against a start with opposite spins. Warnings about magnetism can come from those. A charged cell has a uniform background, and no correction, which would nearly cancel in a barrier. There is no zero-point, thermal, spin–orbit or added dispersion term.", "known_errors": "Against measured barriers of interstitials, r²SCAN missed 13 in covalent semiconductors, mostly silicon, by 0.11 eV on average (at worst 0.75 too low); 5 of H, Li and He in TiO₂, SnO₂ and In₂O₃ by 0.42 eV on average (at worst 1.15 too low); and 10 loosely measured ones, most in nitrides, by 0.43 eV on average (at worst 1.15 too low). HSE06 did about as well. None was of a halogen or in HfO₂, ZrO₂ or Al₂O₃, and a measured barrier can include trapping or be along a harder direction. The search can miss a lower form or path. A second one, with other random starts and twice the effort, moved 3 of 97 barriers by over 0.1 eV. VASP, on the same structures, came within 0.02 eV of 18 r²SCAN barriers of closed-shell defects in hosts with a gap, on average, and 0.11 at worst.", "doubts": ["Some of these results are doubtful; see the notes after them."], "migration_barrier_eV": {"r2SCAN": 0.21, "HSE06": null}, "r2SCAN_barrier_is_for_travel": "along [0 0 1]", "why_null": {"HSE06": "In the smaller cell the highest point of its hop was an end that had to be held in place, so HSE06's change wasn't taken at a saddle."}, "directions": {"about": "These are r²SCAN's as relaxed, and those by extent count from form A. Directions and planes are in the conventional cell, and stand for their equivalents, which together may span more dimensions than one path does. All but the lowest had a lighter search, and so are upper bounds.", "r2SCAN_barriers_by_extent_of_travel_eV": {"along [0 0 1]": 0.21, "in all three dimensions": 1.69}}, "path": {"about": "Structures and energies here are r²SCAN's as relaxed, before the final single points, and energies count from form A. A letter stands for all of a form's copies by symmetry, and a hop may be taken either way. Up to five of the lowest forms are listed, with those on the path. Other atoms than those named may lie well off their sites.", "forms": {"A": {"r2SCAN_energy_eV": 0.0, "is": "Sn between the sites. Nearest to the guest are 6 O at 2.32 to 2.58 Å."}}, "hops": [{"hop": 1, "between": ["A", "A"], "largest_moves": "Sn by 1.9 Å", "r2SCAN_energies_along_it_eV": [0.0, 0.04, 0.17, 0.21, 0.18, 0.09, 0.02, 0.0], "is_the_highest": true}], "a_sequence_of_hops_that_repeats": [1], "at_the_highest_saddle": "Nearest to the guest are 4 O at 2.28 to 2.42 Å."}, "r2SCAN_as_relaxed_by_sites_in_the_supercell_eV": {"72": 0.16, "243": 0.21}, "structures": {"about": "The cells are the host's r²SCAN ones. The atoms are those within 4.5 Å of the guest, in Å from it, as r²SCAN relaxed them. The saddle needn't lie beside the lowest form.", "space_group": "P3_221 (154)", "conventional_cell_ang": [[4.921, 0.0, 0.0], [-2.46, 4.262, 0.0], [0.0, 0.0, 5.416]], "supercell_ang": [[-7.381, 12.785, 0.0], [-7.381, -12.785, 0.0], [0.0, 8.523, 16.249]], "lowest_form": ["Sn 0.00 0.00 0.00", "O -0.22 2.30 0.06", "O -0.22 -2.31 -0.05", "O -1.83 0.82 1.43", "O -1.83 -0.82 -1.43", "O 1.03 1.28 -1.98", "O 1.03 -1.29 1.99", "Si 1.02 2.62 -1.02", "Si 1.02 -2.63 1.02", "Si -1.64 2.39 0.91", "Si -1.64 -2.39 -0.91", "O 2.72 0.62 1.46", "O 2.72 -0.62 -1.46", "Si 1.94 -0.08 2.70", "Si 1.94 0.08 -2.70", "O 2.37 -2.67 0.18", "O 2.37 2.67 -0.18", "O 0.94 1.02 3.32", "O 0.94 -1.02 -3.32", "Si -2.82 0.09 2.60", "Si -2.82 -0.09 -2.60", "O -2.75 2.79 -0.13", "O -2.75 -2.79 0.13", "Si 3.37 2.02 0.94", "Si 3.37 -2.02 -0.94", "O -1.87 0.59 -3.70", "O -1.87 -0.59 3.70", "O -3.69 -1.01 1.83", "O -3.69 1.01 -1.83", "O -1.52 3.31 2.18", "O -1.52 -3.31 -2.18", "O 0.66 3.95 -1.79", "O 0.66 -3.95 1.79"], "highest_saddle": ["Sn 0.00 0.00 0.00", "O 1.88 1.10 0.67", "O 1.88 -1.10 -0.67", "O -2.03 0.74 -1.09", "O -2.03 -0.74 1.09", "O 0.12 -1.61 2.36", "O 0.12 1.61 -2.36", "Si 2.93 0.00 0.00", "Si -3.05 0.00 0.00", "Si -1.36 -2.07 1.83", "Si -1.36 2.08 -1.83", "O 0.31 1.63 2.70", "O 0.31 -1.63 -2.71", "Si 1.49 2.29 1.80", "Si 1.49 -2.29 -1.80", "O -1.12 -3.12 0.64", "O -1.12 3.13 -0.64", "O 0.91 -3.53 -0.99", "O 0.91 3.53 0.99", "O -2.13 -2.36 -2.31", "O -2.13 2.37 2.31", "O 3.73 -0.64 1.19", "O 3.73 0.64 -1.19", "O -3.88 -1.12 -0.74", "O -3.88 1.12 0.74", "Si -1.10 1.93 3.49", "Si -1.10 -1.93 -3.49", "Si -0.11 -4.25 0.05", "Si -0.11 4.26 -0.05", "Si 1.18 -2.16 3.52", "Si 1.18 2.17 -3.52", "O 2.59 -2.41 2.78", "O 2.59 2.41 -2.78"]}, "notes_on_the_results": {"doubts": ["The lowest form's or the saddle's largest moves, in the smaller cell and then in HSE06, add up to over 0.8 Å, so HSE06's value is less sure."]}, "warnings_in_any_run_including_those_set_aside": {"cutoff_below_recommended": "The cutoff of 420 eV is below the recommended 500 eV.", "barrier_in_doubt": "The path is highest at an end point, so it has no barrier, to the accuracy of force_tolerance.", "neb_end_point": "The last end point has a residual force of 4.55 eV/Å, so the barrier from this end point is underestimated."}, "run_times": ["a first look at one charge, with several r²SCAN relaxations side by side, in our DFT code (73 atoms): 157 s on 16 vCPUs (AMD EPYC).", "a stretch of the search, which is many r²SCAN relaxations and elastic bands, in our DFT code, 2 runs (73 to 244 atoms): 2,578 to 3,553 s each on 16 vCPUs (AMD EPYC).", "r²SCAN single point, in our DFT code, 2 runs (73 atoms): 13 to 20 s each on 16 vCPUs (AMD EPYC).", "r²SCAN single point, at the higher cutoff and on the finer mesh, in our DFT code, 2 runs (244 atoms): 56 to 59 s each on 16 vCPUs (AMD EPYC).", "relaxations in r²SCAN and then in HSE06, in our DFT code (73 atoms): 70 s on 16 vCPUs (AMD EPYC).", "elastic bands in r²SCAN and then in HSE06, with their ends' relaxations, in our DFT code (73 atoms): 484 s on 16 vCPUs (Intel Xeon).", "HSE06 single point, in our DFT code (73 atoms): 34 s on 16 vCPUs (AMD EPYC).", "r²SCAN single points that test a closed shell against spin-polarised states, in our DFT code, 3 runs (73 to 244 atoms): 36 to 102 s each on 16 vCPUs (AMD EPYC)."]}